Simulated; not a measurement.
{"formula": "Bi3B5O12", "space_group": "Pnma", "property": "effective masses", "method": {"name": "r²SCAN+rVV10 without spin–orbit coupling or phonons, as the bare bands' conductivity masses, averaged over each edge's carriers at 300 K", "program": "The DFT code and BoltzTraP2 26.3.1"}, "notes": ["The layers lie in the ab plane.", "By the lengths of its bonds it only just counts as layered, so the mass within its layers needn't be that of separate sheets.", "A carrier's mass is the harmonic mean over directions.", "The distance to the next band is the least at one k-point, among the states within 0.1 eV of the edge.", "Spin–orbit coupling on its heavy atoms can change the masses markedly.", "Values are capped at 50 mₑ. A heavier mass is only rough, and the interpolation's noise can make it far too light.", "Coordinates of k are in the reciprocal axes of the conventional cell.", "The remaining notes are on the crystal's structure and ground state.", "Without spin–orbit coupling, a wide gap in r²SCAN+rVV10 of an oxide of Bi is typically within about 10% of the measured edge of absorption.", "With spin–orbit coupling a gap in r²SCAN+rVV10 is usually too narrow, so it needn't be nearer the real one than the gap without."], "caution": "Some of these results are doubtful; see the notes after them.", "structure": {"cell": {"a": 6.524, "b": 7.714, "c": 18.446}, "sites": [["Bi", "4c", 0.0374, 0.25, 0.1857], ["Bi", "8d", 0.0136, 0.5149, 0.5968], ["B", "4c", 0.2043, 0.25, 0.9888], ["B", "4c", 0.3315, 0.25, 0.4812], ["B", "4c", 0.4352, 0.25, 0.6109], ["B", "8d", 0.1285, 0.5954, 0.2313], ["O", "4c", 0.0291, 0.25, 0.0405], ["O", "4c", 0.1378, 0.25, 0.9141], ["O", "4c", 0.1849, 0.25, 0.4265], ["O", "4c", 0.276, 0.25, 0.5532], ["O", "4c", 0.3399, 0.25, 0.1476], ["O", "4c", 0.3789, 0.25, 0.7692], ["O", "8d", 0.1126, 0.5932, 0.1569], ["O", "8d", 0.1488, 0.057, 0.2666], ["O", "8d", 0.1739, 0.5914, 0.5011]], "relaxed_in": "r²SCAN+rVV10", "starting_structure": "a calculated one from the Materials Project"}, "values": {"electron_mass_mₑ": 1.2, "electron_masses_by_direction_mₑ": {"along b": 0.61, "along a": 1.1, "along c": "over 50"}, "electron_mass_within_layers_mₑ": 0.79, "electron_density_of_states_mass_mₑ": 2.4, "effective_density_of_conduction_states_at_300_K_per_cm3": 9.2e+19, "conduction_bottom_at": "zone-boundary point k = (0, 0.5, 0)", "distance_to_the_next_conduction_band_eV": 0.0, "hole_mass_mₑ": 3.0, "hole_masses_by_direction_mₑ": {"along b": 2.2, "along c": 2.9, "along a": 5.2}, "hole_mass_within_layers_mₑ": 3.1, "hole_density_of_states_mass_mₑ": 3.8, "effective_density_of_valence_states_at_300_K_per_cm3": 1.9e+20, "valence_top_at": "near k = (0.08, 0, 0)", "distance_to_the_next_valence_band_eV": 0.0}, "ground_state": {"method": "r²SCAN+rVV10", "program": "dft", "energy_above_hull_meV_per_atom": 16, "magnetic_order": "none"}, "notes_on_the_results": {"notes": ["Electrons, whose edge lies at the zone-boundary point k = (0, 0.5, 0): 0.61 mₑ along b, 1.14 along a and 440 along c, with a harmonic mean of 1.19. Within the layers the mass runs from 0.61 mₑ along b to 1.14 along a, with a harmonic mean of 0.79. Their density-of-states mass, with all bands and valleys, is 2.38 mₑ. Two bands meet at the edge.", "The remaining notes are on the crystal's structure and ground state.", "The ground state's band edges weren't searched for again with spin–orbit coupling, so its gap with that may be too wide."], "on_the_method": {"known_error": "We have no test on bands as narrow as its holes', whose masses depend strongly on the functional, and whose real carriers often hop as small polarons."}}, "run_times": {"this_property": ["r²SCAN+rVV10 single point with band energies, 7 runs (80 atoms, 12 k-points): from 19 s (bands at 2 k-points) to 5.3 min (bands at 320 k-points) on 16 vCPUs (AMD EPYC), summing to 16 min.", "BoltzTraP2, band interpolation and Boltzmann transport (80 atoms, 12 bands, 404 irreducible k-points): 8 s on 4 vCPUs (AMD EPYC).", "Together these used 4.2 vCPU-hours."]}}